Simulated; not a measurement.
{"formula": "Sr2YCu2AlO7", "space_group": "Ima2", "property": "spontaneous polarisation and its reversal", "method": {"name": "r²SCAN, by the Berry phase along a path from a relaxed non-polar structure, at 0 K", "program": "The DFT code, with our own scripts for that structure, the path, the branch and the barrier", "known_error": "In our tests on 22 ferroelectric phases, the polarisation at 0 K was typically 28% from the one measured at finite temperature and usually too high, by half or more in all five with barriers under 5 meV per atom. At worst it was 6.6 times the measured one in SrBi₂Ta₂O₉ and 3.5 times in Sn₂P₂S₆, or 1.9 and 2.3 times other published values, which we took up only after seeing those misses. No measurement tests the barrier or the field."}, "notes": ["The polarisation is the change from the reference, a non-polar structure halfway to the reversed crystal, on the one branch that the Berry phase follows over 7 points of a path from there to the crystal, which are interpolated and not relaxed. It is the charge that this route carries, and one that moves other atoms, or turns whole molecules, can give another size or the opposite sign.", "The reference was relaxed with its symmetry held, and is given with its own axes, origin and order of sites.", "The shifts of the crystal's sites run from the reference to the crystal, and are measured from the mean of the O atoms.", "The reference is the top of the path. Another route could be easier.", "The ideal field comes from the path's steepest slope of the energy against the polarisation, with the whole crystal turning over at once. Real crystals switch at far lower fields, by moving the walls between domains, if they don't break down first.", "References were sought only in the crystal's primitive cell. An antipolar order that needs a larger cell wasn't tried, and could lie far lower, even below the crystal.", "The remaining notes are on the crystal's structure and ground state.", "A non-collinear magnetic order, of which none was calculated, may be lower.", "r²SCAN can choose the wrong magnetic order, or give one to a crystal that really has none."], "caution": "The crystal's structure or ground state is in some doubt; see the notes after the results.", "values": {"spontaneous_polarisation_μC_per_cm2": 25.1, "switching_barrier_upper_bound_meV_per_atom": 72.0, "polar_well_depth_upper_bound_meV_per_atom": 72.0, "ideal_switching_field_upper_bound_MV_per_cm": 57.6, "its_components_along_the_axes_μC_per_cm2": {"c": -25.1}, "quanta_between_branches_μC_per_cm2": {"c": 25.9}, "shifts_along_the_polarisation_Å": {"Sr": 0.15, "Y": 0.14, "Cu": 0.14, "Al": 0.33, "O1": -0.6, "O2": 0.16, "O3": 0.11, "O4": 0.03}, "reference_band_gap_eV": 0.42, "reference_energy_above_the_crystal_meV_per_atom": 72.0, "reference_structure": {"space_group": "Imma", "cell": {"a": 5.309, "b": 22.86, "c": 5.494}, "sites": [["Sr", "8h", 0, 0.1514, 0.0198], ["Y", "4a", 0, 0, 0], ["Cu", "8h", 0, 0.0714, 0.5012], ["Al", "4e", 0, 0.25, 0.5761], ["O", "4e", 0, 0.25, 0.8912], ["O", "8g", 0.25, 0.0622, 0.25], ["O", "8g", 0.25, 0.5643, 0.25], ["O", "8h", 0, 0.1795, 0.4606]]}}, "structure": {"cell": {"a": 22.528, "b": 5.487, "c": 5.359}, "sites": [["Sr", "8c", 0.1528, 0.0173, 0], ["Y", "4a", 0, 0, 0.0027], ["Cu", "8c", 0.0729, -0.0006, 0.5035], ["Al", "4b", 0.25, 0.5742, 0.9665], ["O", "4b", 0.25, 0.6476, 0.6407], ["O", "8c", 0.0626, 0.2451, 0.249], ["O", "8c", 0.0659, 0.7459, 0.2578], ["O", "8c", 0.1799, 0.0514, 0.5239]], "relaxed_in": "r²SCAN", "starting_structure": "a calculated one from the Materials Project"}, "ground_state": {"method": "r²SCAN", "program": "dft", "energy_above_hull_meV_per_atom": 7, "magnetic_order": "antiferromagnetic"}, "notes_on_the_results": {"notes": ["The path has a gap at every point that was calculated.", "Another reference, in space group P4/mmm, lies 199 meV per atom above the crystal. Its unrelaxed path's barrier is 199 meV per atom. It gives the same polarisation.", "The remaining notes are on the crystal's structure and ground state.", "Without a U, the gap in r²SCAN of a compound with moments on an open d shell can be several times too narrow."]}, "run_times": {"this_property": ["r²SCAN relaxation, 2 runs (26 atoms, 64 k-points, spin-polarised): 24 s (8 steps) and 47 s (9 steps) on 16 vCPUs.", "r²SCAN single point, 2 runs (26 atoms, 147 k-points, spin-polarised): 16 to 36 s each on 16 vCPUs (Intel Xeon).", "r²SCAN single point with band energies, 12 runs (26 atoms, 147 k-points, spin-polarised): from 20 s (bands at 34 k-points) to 85 s (bands at 35 k-points) on 16 vCPUs, summing to 8.9 min.", "r²SCAN single point with Berry-phase polarisation, 13 runs (26 atoms, 5×5×5 k-mesh, spin-polarised): 19 to 86 s each on 16 vCPUs (Intel Xeon), summing to 9.8 min.", "Together these used 5.5 vCPU-hours."]}}